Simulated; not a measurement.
{"formula": "Ti4Ge(PO4)6", "space_group": "R3", "property": "Bader charges", "method": {"name": "r²SCAN+U (U = 1.4 eV on Ti), with Bader's analysis of the density", "program": "our DFT code", "known_error": "In our tests on over 100 crystals, our DFT code's and VASP's mean charges of an element differed by 0.01 e in the median, and by about 0.3 e at most, in perchlorates, where our DFT code's match a calculation with all the electrons."}, "notes": ["Sites are numbered by element in the order of the structure's list, and are given only where an element's atoms differ by 0.05 e or more.", "A Bader charge is not an oxidation state: in a salt it's usually smaller, and in an alloy it also counts how the atoms share the space.", "Our own script averages the atoms' charges, and gives any maximum of the density on a bond between two like atoms of a non-metal or metalloid to those atoms.", "The remaining notes are on the crystal's structure and ground state.", "In our tests on oxides, the gap in r²SCAN with a U missed measured ones by 0.5 eV on average, and was about as often too wide as too narrow."], "values": {"mean_charges_e": {"Ti": 2.51, "Ge": 1.46, "P": 3.91, "O": -1.46}, "charges_of_unlike_sites_e": {"Ti1": 2.45, "Ti2": 2.53, "Ti3": 2.53, "Ti4": 2.53, "O1": -1.46, "O2": -1.39, "O3": -1.45, "O4": -1.49, "O5": -1.47, "O6": -1.48, "O7": -1.44, "O8": -1.48}, "mean_basin_volumes_Å3": {"Ti": 6.8, "Ge": 18.9, "P": 2.7, "O": 15.7}}, "structure": {"cell": {"a": 8.335, "c": 22.824}, "sites": [["Ti", "3a", 0, 0, 0], ["Ti", "3a", 0, 0, 0.1979], ["Ti", "3a", 0, 0, 0.4905], ["Ti", "3a", 0, 0, 0.6987], ["Ge", "3a", 0, 0, 0.8712], ["P", "9b", 0.0067, 0.2851, 0.5917], ["P", "9b", 0.0474, 0.6678, 0.7633], ["O", "9b", -0.0115, 0.8092, 0.7495], ["O", "9b", 0.0286, 0.8264, 0.0396], ["O", "9b", 0.0631, 0.2172, 0.2443], ["O", "9b", 0.0785, 0.2176, 0.5417], ["O", "9b", 0.1423, 0.4732, 0.3162], ["O", "9b", 0.1557, 0.4973, 0.5989], ["O", "9b", 0.1869, 0.7356, 0.1114], ["O", "9b", 0.1906, 0.7398, 0.8125]], "relaxed_in": "r²SCAN+U (U = 1.4 eV on Ti)", "starting_structure": "a guess, made by putting other elements into another crystal's structure, and relaxing or resizing it with learned potentials"}, "ground_state": {"method": "r²SCAN+U", "program": "our DFT code", "energy_above_hull_meV_per_atom": 0, "magnetic_order": "none"}, "notes_on_the_results": {"notes": ["The basins leave out 4% of the cell, where the density is under 0.001 electrons per bohr³."]}, "run_times": {"this_property": ["Our DFT code, r²SCAN+U single point with Bader charges (35 atoms, 98 k-points): 43 s on 16 vCPUs (AMD EPYC)."]}}